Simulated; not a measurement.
{"formula": "SrCuVO4(OH)", "space_group": "P2_12_12_1", "property": "band gap and magnetic moments under pressure", "method": {"name": "r²SCAN, from cells of slightly less and more volume with the shape and atoms relaxed, at 0 K", "program": "dft", "known_error": "In our tests of r²SCAN on nine mostly stiff crystals without moments, the gap's dE/d ln V was on average 1.0 eV from the measured one and its dE/dP 7 meV per GPa, though a soft crystal's error per GPa can be many times that, and those tests say nothing of a magnet's slopes."}, "notes": ["The remaining notes are on the crystal's structure and ground state.", "r²SCAN can choose the wrong magnetic order, or give one to a crystal that really has none."], "caution": "The crystal's structure or ground state is in some doubt; see the notes after the results.", "structure": {"cell": {"a": 5.869, "b": 7.535, "c": 9.684}, "sites": [["Sr", "4a", 0.0231, 0.1352, 0.1739], ["Cu", "4a", 0.2503, 0.2536, 0.499], ["V", "4a", 0.0112, 0.6092, 0.6676], ["O", "4a", 0.0028, 0.1084, 0.4396], ["O", "4a", 0.0033, 0.9256, 0.9487], ["O", "4a", 0.0581, 0.7872, 0.5643], ["O", "4a", 0.2351, 0.1328, 0.7426], ["O", "4a", 0.2384, 0.604, 0.7757], ["H", "4a", 0.0119, 0.995, 0.4895]], "relaxed_in": "r²SCAN", "starting_structure": "a calculated one from the Materials Project"}, "values": {"gap_slope_with_pressure_meV_per_GPa": -68.6, "gap_slope_with_log_volume_eV": 4.86, "least_direct_gap_slope_with_log_volume_eV": 4.86, "log_moment_slope_with_log_volume": 0.12, "hydrostatic_bulk_modulus_GPa": 70.8}, "ground_state": {"method": "r²SCAN", "program": "dft", "energy_above_hull_meV_per_atom": 0, "band_gap_eV": 1.45, "magnetic_order": "antiferromagnetic"}, "notes_on_the_results": {"notes": ["With 2% less and more volume (steps of 0.02 in ln V), and the shape and atoms relaxed, in the same magnetic order, the pressure changes by +1.51 and −1.32 GPa, which is a bulk modulus of 70.8 GPa. Each 1% of volume changes a by 0.15%, b by 0.27% and c by 0.58%.", "The r²SCAN gap changes by −103 meV when squeezed and by +92 meV when stretched, so dE/d ln V is 4.86 eV and dE/dP is −68.6 meV per GPa.", "The gap stays direct, so the least direct gap has nearly the same slope.", "The integral of the spin density's size, which is 0.11 μB per atom, changes by −0.24% when squeezed and by +0.23% when stretched, so d ln m/d ln V is 0.12.", "The remaining notes are on the crystal's structure and ground state.", "Without a U, the gap in r²SCAN of a compound with moments on an open d shell can be several times too narrow."]}, "run_times": {"this_property": ["r²SCAN relaxation in a fixed cell, 7 runs (72 atoms, 48 k-points, spin-polarised): from 2.2 min (2 steps) to 4.4 min (6 steps) on 16 vCPUs (AMD EPYC), summing to 24 min.", "r²SCAN single point with band energies, 3 runs (72 atoms, 48 k-points, bands at 22 k-points, spin-polarised): 1.9 to 2.4 min each on 16 vCPUs (AMD EPYC), summing to 6.6 min.", "Together these used 8.0 vCPU-hours."]}}